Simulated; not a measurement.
{"formula": "Fe6O7F5", "space_group": "C2", "property": "electric field gradients and quadrupole couplings", "method": {"name": "r²SCAN+U (U = 2.5 eV on Fe)", "program": "dft", "known_error": "In our tests on 74 crystals, none a known magnet or with a U, 83 quadrupole couplings lay typically 10% from the measured ones, but small ones can be far off, and in four salts with nearly degenerate d orbitals Fe's Mössbauer splittings were mostly 1.6 to 3 times too large."}, "notes": ["The gradients are for atoms at rest. Vzz is the tensor's principal value of largest size. A coupling is the size of eQVzz/h, for the isotope's tabulated quadrupole moment Q (Stone, IAEA, INDC(NDS)-0833, 2021). A site's number counts its element's sites in the structure's order.", "The gradients are those of the magnetic state, whose order, uneven filling of the orbitals or slight distortion can give a site a gradient or an asymmetry that the structure's symmetry forbids. Where it makes a site's atoms differ, the largest is given. An NQR line leaves out the hyperfine field of that order, which would split it.", "The remaining notes are on the crystal's structure and ground state.", "In our tests on oxides, the gap in r²SCAN with a U missed measured ones by 0.5 eV on average, and was about as often too wide as too narrow.", "r²SCAN+U can choose the wrong magnetic order, or give one to a crystal that really has none."], "caution": "Some of these results are doubtful; see the notes after them.", "values": {"sites": {"Fe1": {"Vzz_1e21_V_per_m2": 9.8, "asymmetry": 0.12}, "Fe2": {"Vzz_1e21_V_per_m2": 7.98, "asymmetry": 0.34}, "Fe3": {"Vzz_1e21_V_per_m2": 7.77, "asymmetry": 0.6}, "Fe4": {"Vzz_1e21_V_per_m2": -6.2, "asymmetry": 0.84}, "O1": {"Vzz_1e21_V_per_m2": -5.19, "asymmetry": 0.02, "Vzz_axis": "at 90° to its shortest bond (to Fe)", "isotope": "17O", "quadrupole_coupling_size_MHz": 3.21, "highest_NQR_line_MHz": 0.964}, "O2": {"Vzz_1e21_V_per_m2": -7.14, "asymmetry": 0.87, "Vzz_axis": "at 89° to its shortest bond (to Fe)", "isotope": "17O", "quadrupole_coupling_size_MHz": 4.42, "highest_NQR_line_MHz": 1.2}, "O3": {"Vzz_1e21_V_per_m2": -6.95, "asymmetry": 0.9, "Vzz_axis": "at 89° to its shortest bond (to Fe)", "isotope": "17O", "quadrupole_coupling_size_MHz": 4.3, "highest_NQR_line_MHz": 1.16}, "O4": {"Vzz_1e21_V_per_m2": -5.19, "asymmetry": 0.69, "Vzz_axis": "along b", "isotope": "17O", "quadrupole_coupling_size_MHz": 3.22, "highest_NQR_line_MHz": 0.896}, "F1": {"Vzz_1e21_V_per_m2": -7.53, "asymmetry": 0.22}, "F2": {"Vzz_1e21_V_per_m2": -9.05, "asymmetry": 0.4}, "F3": {"Vzz_1e21_V_per_m2": -8.56, "asymmetry": 0.55}}}, "structure": {"cell": {"a": 9.09, "b": 6.402, "c": 7.495, "beta": 115.72}, "sites": [["Fe", "2a", 0, 0, 0], ["Fe", "2b", 0, 0.0325, 0.5], ["Fe", "4c", 0.1599, 0.5352, 0.6804], ["Fe", "4c", 0.1893, 0.539, 0.1497], ["O", "2a", 0, 0.7109, 0], ["O", "4c", 0.1515, 0.228, 0.6583], ["O", "4c", 0.1524, 0.8397, 0.6598], ["O", "4c", 0.227, 0.0282, 0.0395], ["F", "2a", 0, 0.3232, 0], ["F", "4c", 0.074, 0.5312, 0.3737], ["F", "4c", 0.1082, 0.0323, 0.2992]], "relaxed_in": "r²SCAN+U (U = 2.5 eV on Fe)", "starting_structure": "a calculated one from the Materials Project"}, "ground_state": {"method": "r²SCAN+U", "program": "dft", "energy_above_hull_meV_per_atom": 48, "magnetic_order": "ferrimagnetic"}, "notes_on_the_results": {"notes": ["By Löwdin's projections, O2's p orbital along the axis of Vzz holds 1.81 electrons, and the two across it 1.64 each on average; O3's p orbital along the axis of Vzz holds 1.81 electrons, and the two across it 1.65 each on average; O4's p orbital along the axis of Vzz holds 1.80 electrons, and the two across it 1.69 each on average. These counts move charge from anions to cations, so they compare only between sites with like neighbours, and to about 0.03 electron. In our tests an imbalance of under 0.2 electron followed the gradient poorly.", "Where the asymmetry is near 1, Vzz's sign and axis say little.", "The remaining notes are on the crystal's structure and ground state.", "The electrons with a U may settle in several states, and this is the lowest that a search found in this cell."]}, "run_times": {"this_property": ["r²SCAN+U single point with electric field gradients (18 atoms, 192 k-points, spin-polarised): 76 s on 16 vCPUs (Intel Xeon).", "r²SCAN+U single point (18 atoms, 192 k-points, spin-polarised): 56 s on 16 vCPUs (AMD EPYC).", "Together these used 35 vCPU-minutes."]}}